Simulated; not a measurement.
{"formula": "KF·2H2O", "space_group": "Pmc2_1", "property": "shifts of the vibrations at Γ with pressure", "method": {"name": "harmonic modes at Γ, from force constants by displacements in r²SCAN+rVV10, in cells with 2% less and more volume, with the shape and atoms relaxed", "program": "The DFT code, with our own scripts for the modes and their slopes", "known_error": "In our tests on 14 insulators without moments, half of 62 measured slopes, all under 10 cm⁻¹ per GPa, were met within 0.4, and nine in ten within 1.1."}, "notes": ["A Grüneisen parameter is −d ln ν/d ln V, and a slope is that times the frequency over the bulk modulus, both at zero pressure and 0 K.", "Under 50 cm⁻¹ neither a Grüneisen parameter nor a slope counts as a value, since a small error in the forces can change them much.", "In our tests, two codes' Grüneisen parameters differed by up to 0.15 for lines above 170 cm⁻¹, and mostly by up to 0.4 for those from 90 to 150, and none under 90 was compared. For a line near 90 cm⁻¹ that pressure softens fast, they were −5.9 and −4.4.", "Polar modes are taken at their transverse frequencies.", "The remaining notes are on the crystal's structure and ground state.", "The gap in r²SCAN+rVV10 is typically 20 to 30% too narrow, by our tests."], "caution": "Some of these results are doubtful; see the notes after them.", "structure": {"cell": {"a": 4.054, "b": 5.099, "c": 8.654}, "sites": [["K", "2a", 0, 0.1093, 0], ["O", "2a", 0, 0.3009, 0.2903], ["O", "2b", 0.5, 0.2068, 0.6048], ["H", "2b", 0.5, 0.2739, 0.7106], ["H", "2b", 0.5, 0.3621, 0.5386], ["H", "4c", 0.1906, 0.4054, 0.3228], ["F", "2b", 0.5, 0.4028, 0.893]], "relaxed_in": "r²SCAN+rVV10", "starting_structure": "a calculated one from the Materials Project"}, "values": {"highest_mode_slope_cm-1_per_GPa": 4.6, "highest_mode_gruneisen_parameter": 0.03, "least_gruneisen_parameter_of_modes_from_50_cm-1": -1.1, "modes": [{"frequency_cm-1": 42, "symmetry": "A2", "allowed_in": "Raman", "gruneisen_parameter": null, "slope_cm-1_per_GPa": null, "kinetic_energy_and_motion": "K 47%, O 30%, F 20%"}, {"frequency_cm-1": 73, "symmetry": "A1", "allowed_in": "Raman and infrared", "gruneisen_parameter": 0.5, "slope_cm-1_per_GPa": 1.4, "kinetic_energy_and_motion": "K 51%, O 27%, F 19%"}, {"frequency_cm-1": 106, "symmetry": "A1", "allowed_in": "Raman and infrared", "gruneisen_parameter": -1.1, "slope_cm-1_per_GPa": -4.4, "kinetic_energy_and_motion": "O 39%, F 30%, K 28%"}, {"frequency_cm-1": 115, "symmetry": "A2", "allowed_in": "Raman", "gruneisen_parameter": 2.0, "slope_cm-1_per_GPa": 8.7, "kinetic_energy_and_motion": "O 61%, F 21%; shifts H₂O groups"}, {"frequency_cm-1": 121, "symmetry": "B2", "allowed_in": "Raman and infrared", "gruneisen_parameter": 0.4, "slope_cm-1_per_GPa": 1.7, "kinetic_energy_and_motion": "K 71%, O 23%"}, {"frequency_cm-1": 122, "symmetry": "B1", "allowed_in": "Raman and infrared", "gruneisen_parameter": 1.6, "slope_cm-1_per_GPa": 7.7, "kinetic_energy_and_motion": "O 58%, F 22%, K 15%; shifts H₂O groups"}, {"frequency_cm-1": 154, "symmetry": "B2", "allowed_in": "Raman and infrared", "gruneisen_parameter": 1.3, "slope_cm-1_per_GPa": 7.7, "kinetic_energy_and_motion": "O 42%, F 39%, K 16%"}, {"frequency_cm-1": 159, "symmetry": "A1", "allowed_in": "Raman and infrared", "gruneisen_parameter": 2.3, "slope_cm-1_per_GPa": 14.0, "kinetic_energy_and_motion": "O 38%, K 29%, F 29%"}, {"frequency_cm-1": 164, "symmetry": "B1", "allowed_in": "Raman and infrared", "gruneisen_parameter": 2.0, "slope_cm-1_per_GPa": 12.5, "kinetic_energy_and_motion": "O 58%, K 40%; shifts H₂O groups"}, {"frequency_cm-1": 165, "symmetry": "A2", "allowed_in": "Raman", "gruneisen_parameter": 2.2, "slope_cm-1_per_GPa": 13.8, "kinetic_energy_and_motion": "O 59%, K 38%; shifts H₂O groups"}, {"frequency_cm-1": 172, "symmetry": "B2", "allowed_in": "Raman and infrared", "gruneisen_parameter": 2.1, "slope_cm-1_per_GPa": 13.7, "kinetic_energy_and_motion": "K 45%, O 30%, F 22%"}, {"frequency_cm-1": 190, "symmetry": "A1", "allowed_in": "Raman and infrared", "gruneisen_parameter": 2.13, "slope_cm-1_per_GPa": 15.4, "kinetic_energy_and_motion": "O 54%, K 31%; shifts H₂O groups"}, {"frequency_cm-1": 191, "symmetry": "B2", "allowed_in": "Raman and infrared", "gruneisen_parameter": 1.69, "slope_cm-1_per_GPa": 12.2, "kinetic_energy_and_motion": "O 62%, F 24%; shifts H₂O groups"}, {"frequency_cm-1": 198, "symmetry": "B2", "allowed_in": "Raman and infrared", "gruneisen_parameter": 1.55, "slope_cm-1_per_GPa": 11.7, "kinetic_energy_and_motion": "O 81%; shifts H₂O groups"}, {"frequency_cm-1": 217, "symmetry": "A1", "allowed_in": "Raman and infrared", "gruneisen_parameter": 1.78, "slope_cm-1_per_GPa": 14.7, "kinetic_energy_and_motion": "O 65%; shifts H₂O groups"}, {"frequency_cm-1": 242, "symmetry": "A2", "allowed_in": "Raman", "gruneisen_parameter": 1.74, "slope_cm-1_per_GPa": 16.0, "kinetic_energy_and_motion": "F 55%, O 37%"}, {"frequency_cm-1": 244, "symmetry": "B1", "allowed_in": "Raman and infrared", "gruneisen_parameter": 1.78, "slope_cm-1_per_GPa": 16.5, "kinetic_energy_and_motion": "F 55%, O 37%"}, {"frequency_cm-1": 262, "symmetry": "A1", "allowed_in": "Raman and infrared", "gruneisen_parameter": 1.94, "slope_cm-1_per_GPa": 19.4, "kinetic_energy_and_motion": "O 52%, F 38%; shifts H₂O groups"}, {"frequency_cm-1": 288, "symmetry": "B2", "allowed_in": "Raman and infrared", "gruneisen_parameter": 1.58, "slope_cm-1_per_GPa": 17.3, "kinetic_energy_and_motion": "O 44%, F 44%"}, {"frequency_cm-1": 292, "symmetry": "A1", "allowed_in": "Raman and infrared", "gruneisen_parameter": 1.41, "slope_cm-1_per_GPa": 15.6, "kinetic_energy_and_motion": "O 57%, F 34%; shifts H₂O groups"}, {"frequency_cm-1": 305, "symmetry": "B2", "allowed_in": "Raman and infrared", "gruneisen_parameter": 1.33, "slope_cm-1_per_GPa": 15.5, "kinetic_energy_and_motion": "O 49%, F 40%"}, {"frequency_cm-1": 582, "symmetry": "A2", "allowed_in": "Raman", "gruneisen_parameter": -0.37, "slope_cm-1_per_GPa": -8.2, "kinetic_energy_and_motion": "H 98%; turns H₂O groups"}, {"frequency_cm-1": 607, "symmetry": "B1", "allowed_in": "Raman and infrared", "gruneisen_parameter": -0.33, "slope_cm-1_per_GPa": -7.7, "kinetic_energy_and_motion": "H 100%; turns H₂O groups"}, {"frequency_cm-1": 614, "symmetry": "B1", "allowed_in": "Raman and infrared", "gruneisen_parameter": -0.43, "slope_cm-1_per_GPa": -10.0, "kinetic_energy_and_motion": "H 98%; turns H₂O groups"}, {"frequency_cm-1": 616, "symmetry": "A2", "allowed_in": "Raman", "gruneisen_parameter": -0.37, "slope_cm-1_per_GPa": -8.7, "kinetic_energy_and_motion": "H 98%; turns H₂O groups"}, {"frequency_cm-1": 628, "symmetry": "A1", "allowed_in": "Raman and infrared", "gruneisen_parameter": -0.2, "slope_cm-1_per_GPa": -4.7, "kinetic_energy_and_motion": "H 96%; turns H₂O groups"}, {"frequency_cm-1": 641, "symmetry": "B2", "allowed_in": "Raman and infrared", "gruneisen_parameter": -0.18, "slope_cm-1_per_GPa": -4.5, "kinetic_energy_and_motion": "H 95%; turns H₂O groups"}, {"frequency_cm-1": 696, "symmetry": "B1", "allowed_in": "Raman and infrared", "gruneisen_parameter": 0.01, "slope_cm-1_per_GPa": 0.3, "kinetic_energy_and_motion": "H 95%; turns H₂O groups"}, {"frequency_cm-1": 709, "symmetry": "A2", "allowed_in": "Raman", "gruneisen_parameter": -0.17, "slope_cm-1_per_GPa": -4.7, "kinetic_energy_and_motion": "H 98%; turns H₂O groups"}, {"frequency_cm-1": 760, "symmetry": "A1", "allowed_in": "Raman and infrared", "gruneisen_parameter": -0.04, "slope_cm-1_per_GPa": -1.0, "kinetic_energy_and_motion": "H 95%; turns H₂O groups"}, {"frequency_cm-1": 802, "symmetry": "B1", "allowed_in": "Raman and infrared", "gruneisen_parameter": -0.11, "slope_cm-1_per_GPa": -3.4, "kinetic_energy_and_motion": "H 100%; turns H₂O groups"}, {"frequency_cm-1": 811, "symmetry": "A2", "allowed_in": "Raman", "gruneisen_parameter": 0.01, "slope_cm-1_per_GPa": 0.4, "kinetic_energy_and_motion": "H 99%; turns H₂O groups"}, {"frequency_cm-1": 835, "symmetry": "B2", "allowed_in": "Raman and infrared", "gruneisen_parameter": 0.09, "slope_cm-1_per_GPa": 2.8, "kinetic_energy_and_motion": "H 94%; turns H₂O groups"}, {"frequency_cm-1": 1665, "symmetry": "B2", "allowed_in": "Raman and infrared", "gruneisen_parameter": 0.01, "slope_cm-1_per_GPa": 0.5, "kinetic_energy_and_motion": "H 94%; bends H₂O groups"}, {"frequency_cm-1": 1681, "symmetry": "A1", "allowed_in": "Raman and infrared", "gruneisen_parameter": 0.01, "slope_cm-1_per_GPa": 0.9, "kinetic_energy_and_motion": "H 94%; bends H₂O groups"}, {"frequency_cm-1": 1720, "symmetry": "A1", "allowed_in": "Raman and infrared", "gruneisen_parameter": 0.02, "slope_cm-1_per_GPa": 1.5, "kinetic_energy_and_motion": "H 94%; bends H₂O groups"}, {"frequency_cm-1": 1735, "symmetry": "B2", "allowed_in": "Raman and infrared", "gruneisen_parameter": 0.03, "slope_cm-1_per_GPa": 1.8, "kinetic_energy_and_motion": "H 94%; bends H₂O groups"}, {"frequency_cm-1": 3422, "symmetry": "A2", "allowed_in": "Raman", "gruneisen_parameter": -0.01, "slope_cm-1_per_GPa": -1.4, "kinetic_energy_and_motion": "H 92%; stretches O–H antisymmetrically"}, {"frequency_cm-1": 3422, "symmetry": "B1", "allowed_in": "Raman and infrared", "gruneisen_parameter": -0.01, "slope_cm-1_per_GPa": -1.4, "kinetic_energy_and_motion": "H 92%; stretches O–H antisymmetrically"}, {"frequency_cm-1": 3423, "symmetry": "A1", "allowed_in": "Raman and infrared", "gruneisen_parameter": 0.02, "slope_cm-1_per_GPa": 2.0, "kinetic_energy_and_motion": "H 96%; stretches O–H symmetrically"}, {"frequency_cm-1": 3433, "symmetry": "B2", "allowed_in": "Raman and infrared", "gruneisen_parameter": 0.01, "slope_cm-1_per_GPa": 1.8, "kinetic_energy_and_motion": "H 95%; stretches O–H"}, {"frequency_cm-1": 3468, "symmetry": "B2", "allowed_in": "Raman and infrared", "gruneisen_parameter": 0.01, "slope_cm-1_per_GPa": 1.8, "kinetic_energy_and_motion": "H 96%; stretches O–H symmetrically"}, {"frequency_cm-1": 3471, "symmetry": "A1", "allowed_in": "Raman and infrared", "gruneisen_parameter": -0.04, "slope_cm-1_per_GPa": -4.7, "kinetic_energy_and_motion": "H 92%; stretches O–H antisymmetrically"}, {"frequency_cm-1": 3530, "symmetry": "A1", "allowed_in": "Raman and infrared", "gruneisen_parameter": 0.05, "slope_cm-1_per_GPa": 6.4, "kinetic_energy_and_motion": "H 96%; stretches O–H symmetrically"}, {"frequency_cm-1": 3591, "symmetry": "B2", "allowed_in": "Raman and infrared", "gruneisen_parameter": 0.03, "slope_cm-1_per_GPa": 4.6, "kinetic_energy_and_motion": "H 93%; stretches O–H antisymmetrically"}], "bulk_modulus_GPa": 26, "percent_change_of_axes_for_1_percent_of_volume": {"a": 0.33, "b": 0.32, "c": 0.35}}, "ground_state": {"method": "r²SCAN+rVV10", "program": "dft", "energy_above_hull_meV_per_atom": 0, "magnetic_order": "none"}, "notes_on_the_results": {"notes": ["In its harmonic spectrum, by frozen waves, a mode at Γ or on the zone's boundary is too soft, beside the calculation's noise, to be sure of its frequency or that it's real."]}, "run_times": {"this_property": ["r²SCAN+rVV10 relaxation in a fixed cell, 8 runs (16 atoms, 210 k-points): from 8 s (1 step) to 17 s (5 steps) on 16 vCPUs (AMD EPYC), summing to 96 s.", "r²SCAN+rVV10 finite-difference Γ-point phonons with their ground state, 3 runs (16 atoms, 48 k-points): 32 to 58 s each on 16 vCPUs, summing to 2.3 min.", "Together these used 62 vCPU-minutes."]}}